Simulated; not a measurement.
{"formula": "Zr2Pt2GaSb", "space_group": "I-42d", "property": "point defect", "of": {"defect": "Te on Sb's site"}, "method": {"name": "HSE06 supercell at one k-point, with the atoms held where r²SCAN left them after a search in PBEsol, and corrected for its size", "program": "VASP 6.6.1, with our DFT code for the band gap and the permittivities, and pydefect 0.10.1 for the correction"}, "notes": ["Charges from +1 to −1 were calculated, in a supercell of 60 atoms whose images lie 11.8 Å apart. There, at one mean-value k-point, away from Γ, VASP relaxed ten defect structures with PBEsol, and then, with r²SCAN, the best at each charge that the defect held. A relaxation stops, often at its first step in the second functional, once it is predicted to gain under 4 meV more in the first or 8 meV in the second, and that gain is counted. One that runs out of steps may have up to 50 meV left. The size correction (after Kumagai and Oba) uses a static permittivity of 20.", "Only the nearest neighbours are listed, so longer bonds may be left out.", "A shallow level's depth isn't the hybrid's own, since the model takes its mass and permittivity from the study in r²SCAN.", "The remaining notes are on the crystal's structure and ground state.", "In an intermetallic compound, boride, carbide or silicide of a transition metal, the gap in r²SCAN can be too wide as well as too narrow.", "With spin–orbit coupling a gap in r²SCAN is usually too narrow, so it needn't be nearer the real one than the gap without."], "caution": "Some of these results are doubtful; see the notes after them.", "values": {"host_band_gap_eV": 1.4, "stable_charges": [1, 0], "transition_levels": [{"charges": "+1/0", "above_valence_band_eV": 1.37, "below_conduction_band_eV": 0.03, "kind": "shallow donor"}]}, "structure": {"cell": {"a": 6.292, "c": 12.567}, "sites": [["Zr", "8c", 0, 0, 0.2446], ["Pt", "8d", 0.2443, 0.25, 0.125], ["Ga", "4a", 0, 0, 0], ["Sb", "4b", 0, 0, 0.5]], "relaxed_in": "r²SCAN", "starting_structure": "a calculated one from the Open Quantum Materials Database"}, "ground_state": {"method": "r²SCAN", "program": "our DFT code", "energy_above_hull_meV_per_atom": 0, "magnetic_order": "none"}, "notes_on_the_results": {"notes": ["VASP then ran HSE06 on two of the defect's structures and on the perfect cell, with the atoms held. Those are the states that were stable in r²SCAN or might become so, and the hybrid hasn't tested any other charge. The valence-band top is the perfect cell's highest level, moved by r²SCAN's step from its k-point to the true top, and the gap of 1.4 eV is HSE06's by our DFT code. These values leave out spin–orbit coupling, which narrows the ground state's gap by 0.13 eV.", "As the Fermi level rises through the gap, the defect's charge goes from +1 to 0. (+1/0) is shallow: no deeper state of its electron was found, and a hydrogen-like model with a calculated band mass of 0.97 free-electron masses binds it by roughly 0.033 eV. No negative state was found to be stable in the gap.", "Counting from the valence-band top, the study from r²SCAN's energies, in the same gap, has (+1/0) shallow, about 0.033 eV from the conduction-band bottom by a hydrogen-like model.", "At a charge of +1, it has 4 Pt at 2.76 Å and 6 Zr at 3.16 to 3.23 Å, where Sb had 4 Pt at 2.74 Å and 6 Zr at 3.15 to 3.21 Å.", "In HSE06 some of the charge is in a band at a charge of 0, so that state is left out.", "This method can miss carriers that trap themselves on low-spin Co in its oxides, so it may miss one on Pt here, and a shallow level may in truth be deep. At a charge of −1 the extra electrons spread widely from each of the search's usual starting structures that settled in PBEsol, whose conduction band lies too low. So four distorted starting structures were relaxed again at a k-point where that band lies 0.15 eV higher. None gave a settled structure with those electrons localised in the gap. A DX centre isn't ruled out.", "These further numbers aren't settled. A state at a charge of 0 isn't counted, since some of the charge is in a band. If it is counted, then by HSE06's own states, at +1 and 0, (+1/0) lies 0.00 eV below the conduction-band bottom. The energy of so spread an electron depends on the cell. At its one k-point, the perfect crystal's lowest empty level lies 0.21 eV above the conduction-band bottom, and the electron gains up to 0.11 eV by exchange with itself."], "on_the_method": {"known_error": "Twenty donors' levels were 0.13 eV from measured ones on average, but the eight deeper than 0.1 eV were 0.3 off and the worst 1.2."}}, "run_times": {"this_property": ["Our DFT code, r²SCAN single point (12 atoms, 36 k-points): 10 s on 4 vCPUs (AMD EPYC).", "Our DFT code, HSE06 single point with band energies (12 atoms, 75 k-points, bands at 2 k-points): 2.3 min on 16 vCPUs (AMD EPYC).", "Our DFT code, r²SCAN single point with band energies (12 atoms, 75 k-points, bands at 4 k-points): 13 s on 4 vCPUs (AMD EPYC).", "Our DFT code, r²SCAN DFPT Γ-point phonons, permittivity and Born charges with their ground state (12 atoms, 5×5×5 k-mesh, further k-points of its own for the field's response): 69 s on 16 vCPUs (AMD EPYC).", "pydefect, finite-size charge corrections, 10 runs: 2 to 3 s each on 4 vCPUs (AMD EPYC), summing to 21 s.", "Its runs, timed or not, include those on the perfect crystal, and the semilocal search for the defect's structures."]}}